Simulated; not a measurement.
{"formula": "Bi2SbSe4", "space_group": "C2/m", "property": "orbital make-up of the electronic states", "method": {"name": "r²SCAN+rVV10, with Löwdin's projections of the states", "program": "our DFT code", "known_error": "In our tests on 61 crystals, our DFT code and VASP agreed within 0.05 eV on a centre and 1 point on a share nine times in ten, but another choice of orbitals often changes a share by 10 to 60% of itself, and typically moves a centre by 0.1 eV, or by 0.3 for an early metal's d and 0.7 for a metal's p."}, "notes": ["Our DFT code projects the states on free atoms' orbitals, made orthogonal by Löwdin's method, and our own script averages over energy, so counts and shares are approximate.", "A shell's centre is the mean energy of the middle 80% of its filled states, over all its element's atoms, and its marks are the means around their 10% and 90% points. Its count includes its share of the bonds, so a formally empty shell has one too.", "Energies are from the Fermi level, and states are counted down to −17 eV. A shell may have gaps between its marks, so its centre is a mean and needn't be a level. Weight in a distant band can pull a mark far out, and the centre too.", "Densities of states are of both spins, and are converged to about 5%, except beside narrow peaks and in dips. Those at the Fermi level are averaged over about 0.1 eV, so beside a steep edge they take in its tail.", "The rest of the states lies in shells that aren't named, such as most elements' outer s, or in no orbital, as between the atoms.", "These states are calculated without spin–orbit coupling, which would split Bi 6p, Sb 5p and Se 4p."], "structure": {"cell": {"a": 15.426, "b": 4.018, "c": 7.391, "beta": 113.3}, "sites": [["Bi", "4i", 0.2676, 0, 0.2806], ["Sb", "2a", 0, 0, 0], ["Se", "4i", 0.1246, 0, 0.4493], ["Se", "4i", 0.3749, 0, 0.0246]], "relaxed_in": "r²SCAN+rVV10", "starting_structure": "a calculated one from the Alexandria database"}, "values": {"filled_shells": {"Bi 6s": {"electrons_per_atom": 2.0, "centre_eV": -11.41, "lower_mark_eV": -14.6, "upper_mark_eV": -5.3}, "Bi 6p": {"electrons_per_atom": 2.4, "centre_eV": null, "lower_mark_eV": null, "upper_mark_eV": -1.9}, "Sb 5s": {"electrons_per_atom": 1.9, "centre_eV": -9.07, "lower_mark_eV": -12.8, "upper_mark_eV": -2.2}, "Sb 5p": {"electrons_per_atom": 2.6, "centre_eV": null, "lower_mark_eV": null, "upper_mark_eV": -0.6}, "Se 4p": {"electrons_per_atom": 4.5, "centre_eV": -3.49, "lower_mark_eV": -6.4, "upper_mark_eV": -1.8}}, "states_at_the_fermi_level_per_eV_per_atom": 0.28, "mean_states_per_eV_per_atom_in_ranges_from_the_fermi_level": {"−1.5 to 0 eV": 0.19, "−0.3 to 0 eV": 0.21, "0 to 0.3 eV": 0.36, "0 to 1.5 eV": 0.47}, "shares_at_the_fermi_level_percent": {"Sb 5p": 36, "Bi 6p": 34, "Se 4p": 18, "Bi 6s": 1, "the rest": 11}, "states_at_the_fermi_level_per_eV_per_atom_of_its_element": {"Bi 6s": 0.007, "Bi 6p": 0.33, "Sb 5s": 0.007, "Sb 5p": 0.7, "Se 4p": 0.089}}, "ground_state": {"method": "r²SCAN+rVV10", "program": "our DFT code", "energy_above_hull_meV_per_atom": 129, "magnetic_order": "none"}, "notes_on_the_results": {"notes": ["Part of Bi 6p lies far down, among the s bands, which pull its lower mark down to −11.4 eV, and can pull its centre too, which comes out at −4.73 eV, so neither is given as a value.", "Part of Sb 5p lies far down, among the s bands, which pull its lower mark down to −10.9 eV, and can pull its centre too, which comes out at −4.37 eV, so neither is given as a value.", "Within 1.5 eV of the Fermi level the density of states, per eV and atom and averaged over about 0.1 eV, is highest (0.79) at the upper end of that range. Within 1.5 eV of the Fermi level it is lowest (0.046) at −0.90 eV.", "The remaining notes are on the crystal's structure and ground state.", "Spin–orbit coupling takes the ground state's density of states at the Fermi level from 0.28 to 0.36 per eV per atom."]}, "run_times": {"this_property": ["Our DFT code, r²SCAN+rVV10 single point with density of states (7 atoms, 486 k-points, 2,890-point k-mesh for the density of states): 57 s on 16 vCPUs (AMD EPYC)."]}}